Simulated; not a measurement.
{"material": "amorphous Hf₅₈Al₄₂ oxide", "family": "optical oxide films and glasses", "design": {"base": "Hf", "second": "Al", "second_percent": 42, "third": null, "third_percent": 0, "fourth": null, "fourth_percent": 0}, "nominal_atomic_percent": {"Al": 15.05, "Hf": 20.79, "O": 64.16}, "method": "One cell of this glass, which learned potentials quenched from the melt and DFT then relaxed. One cell's values scatter about the glass's. Springs kept the hot anions from pairing. So fast a quench leaves more disorder than a real glass has, and the composition may really crystallise or unmix. VASP then calculated the cells in r²SCAN+rVV10 at one k-point, without spin. A cell counts as relaxed if no force is over 0.15 eV/Å. A learned potential proposes how the ions follow a strain or a field, and directions in which it slides are pinned. That can leave one cell's modulus a fifth too high. The moduli are Voigt's averages, an upper bound. Neighbours are counted within 1.32 times the cation's usual distance to its three nearest anions, and their means are over the cations. The mean bond length averages each kind of bond's median. The formation energy is from the elements' crystals and molecules, whose runs had their own cutoff and k-meshes, with no correction. The electrons' responses are plain r²SCAN's. The spectrum is of independent electrons on a finer mesh, with the empty bands raised by HSE06's shift. Tauc's line is fitted where α is 30,000 to 200,000 per cm, and no gap is given where it ends well below the cells' lowest transitions. The index is at 633 nm, from ε∞ in a finite field, with that spectrum's dispersion.", "check_against_measurements": {"summary": "Against measurements on dense films and bulk glasses of oxides and oxynitrides, this method's mean error, and its root-mean-square error in a change, were: density 1% low and 5% (45 cases); Young's modulus 18% low and 21% (29 cases); index 1% high and 3% (34 cases); dielectric constant κ 3% low and 37% (76 cases); Tauc gap 13% low and 23% (31 cases, and 1 with no value). Over amorphous materials of all sorts, they were 1% high and 2% for 50 bond lengths, and 1% high and 13% for 53 coordination numbers. No formation energy or thermal conductivity was compared.", "properties": {"density": {"bar": "met", "least_change_taken_as_resolved": "12%"}, "Young's modulus": {"bar": "missed, with an error in a change of 21% (23% among films), against a bar of 11% and 64% for predicting no change", "least_change_taken_as_resolved": "26%"}, "refractive index": {"bar": "missed, with an error in a change of 4.1% among films, against a bar of 3.5% and 19% for predicting no change", "least_change_taken_as_resolved": "7%"}, "dielectric constant κ": {"bar": "missed, with an error in a change of 37% (45% among films), against a bar of 15% and 90% for predicting no change", "least_change_taken_as_resolved": "57%"}, "Tauc gap": {"bar": "missed, with an error in a change of 23%, against a bar of 9% and 39% for predicting no change", "least_change_taken_as_resolved": "26%"}, "mean bond length": {"bar": "missed, with an error in a change of 2.7% among films, against a bar of 2% and 22% for predicting no change", "least_change_taken_as_resolved": "4%"}, "mean coordination number": {"bar": "missed, with an error in a change of 13% (15% among films), against a bar of 10% and 69% for predicting no change", "least_change_taken_as_resolved": "17%"}}}, "atoms_in_the_cell": {"Al": 14, "Hf": 21, "O": 63}, "density_g_per_cm3": 7.965, "youngs_modulus_gpa": 152.431, "mean_coordination": 6.2, "mean_bond_length_angstrom": 2.052, "formation_energy_ev_per_atom": -3.543, "static_dielectric_constant": 17.875, "refractive_index": 2.012, "tauc_gap_ev": 5.557, "bulk_modulus_gpa": 149.418, "shear_modulus_gpa": 57.306, "electronic_dielectric_constant": 3.948, "hse06_gap_between_levels_at_gamma_ev": 5.494, "failures": [], "structure_from_the_learned_potential": {"cubic_cell_side_angstrom": 10.243, "positions_angstrom": {"Al": [[6.931, 7.484, 9.447], [8.991, 1.668, 2.611], [1.605, 1.261, 3.208], [1.758, 7.953, 7.525], [3.184, 4.395, 10.117], [6.72, 9.942, 7.627], [0.637, 5.056, 9.191], [4.268, 6.908, 10.093], [0.853, 7.093, 2.4], [2.015, 6.212, 4.77], [3.683, 5.37, 2.754], [0.011, 5.212, 6.694], [1.381, 7.561, 10.19], [9.984, 10.023, 7.989]], "Hf": [[8.328, 5.111, 4.251], [6.945, 0.535, 0.847], [8.211, 2.141, 5.63], [7.819, 4.444, 1.095], [0.994, 2.602, 5.64], [3.968, 9.622, 9.081], [3.85, 1.945, 1.143], [0.745, 3.962, 1.985], [8.176, 7.929, 1.962], [8.887, 2.582, 9.009], [6.549, 9.876, 4.34], [3.695, 0.668, 5.948], [3.397, 4.798, 6.753], [5.259, 7.121, 4.969], [6.5, 5.224, 7.572], [5.744, 2.389, 8.627], [8.351, 7.782, 6.381], [0.327, 9.464, 4.675], [3.917, 8.957, 2.428], [5.764, 2.936, 3.536], [0.615, 10.131, 0.759]], "O": [[7.287, 1.038, 8.975], [8.387, 9.252, 7.799], [4.581, 8.461, 0.576], [6.994, 3.643, 4.991], [5.04, 1.432, 4.696], [0.969, 9.881, 2.817], [2.216, 8.045, 1.503], [10.123, 8.111, 1.152], [10.16, 3.945, 7.974], [4.951, 0.753, 7.594], [0.364, 8.856, 6.637], [9.951, 0.882, 9.462], [3.808, 5.629, 0.932], [8.642, 9.076, 4.679], [0.799, 8.904, 9.133], [6.449, 8.539, 6.062], [4.405, 3.23, 9.817], [1.184, 7.676, 4.092], [8.206, 2.186, 0.908], [1.81, 5.555, 2.979], [5.831, 2.161, 1.7], [2.559, 0.371, 0.151], [9.379, 6.276, 2.772], [7.442, 1.499, 3.668], [2.896, 7.553, 9.103], [7.586, 3.097, 7.416], [5.052, 3.749, 7.314], [2.214, 3.282, 0.806], [1.503, 4.727, 5.806], [0.502, 6.438, 8.023], [7.378, 8.807, 0.317], [2.541, 6.92, 6.305], [0.449, 1.779, 1.806], [1.848, 0.675, 5.027], [2.444, 4.766, 8.599], [6.807, 7.774, 3.524], [7.706, 6.416, 0.63], [9.868, 1.42, 6.967], [1.541, 2.986, 3.706], [5.056, 0.818, 10.097], [9.828, 1.377, 4.338], [4.073, 3.627, 2.665], [2.863, 2.559, 6.443], [2.889, 9.5, 7.331], [9.499, 3.856, 5.486], [1.126, 5.872, 0.467], [5.787, 8.758, 8.585], [3.776, 5.369, 4.686], [3.248, 0.769, 2.675], [8.668, 10.151, 1.97], [7.06, 6.087, 5.618], [7.845, 6.681, 8.078], [4.477, 9.13, 4.633], [5.792, 9.891, 2.396], [4.244, 7.072, 3.107], [6.752, 4.768, 2.774], [4.907, 6.199, 6.813], [7.083, 0.643, 6.148], [9.732, 4.085, 0.159], [5.627, 6.208, 9.262], [9.531, 6.343, 5.554], [9.1, 3.634, 2.783], [7.063, 3.886, 9.549]]}}, "structure_relaxed_by_dft": {"cubic_cell_side_angstrom": 10.229, "positions_angstrom": {"Al": [[6.929, 7.466, 9.448], [8.974, 1.672, 2.606], [1.605, 1.27, 3.205], [1.767, 7.942, 7.505], [3.185, 4.383, 10.1], [6.706, 9.919, 7.611], [0.633, 5.04, 9.178], [4.26, 6.899, 10.081], [0.854, 7.077, 2.384], [2.01, 6.211, 4.755], [3.686, 5.36, 2.754], [0.016, 5.213, 6.681], [1.37, 7.544, 10.16], [9.976, 10.013, 7.98]], "Hf": [[8.306, 5.108, 4.251], [6.939, 0.527, 0.839], [8.201, 2.139, 5.615], [7.789, 4.422, 1.094], [0.993, 2.612, 5.637], [3.973, 9.604, 9.074], [3.85, 1.944, 1.134], [0.74, 3.964, 1.978], [8.164, 7.912, 1.97], [8.876, 2.574, 8.996], [6.534, 9.87, 4.338], [3.681, 0.663, 5.944], [3.403, 4.791, 6.737], [5.237, 7.119, 4.973], [6.5, 5.217, 7.564], [5.739, 2.384, 8.602], [8.34, 7.777, 6.368], [0.319, 9.464, 4.663], [3.897, 8.957, 2.427], [5.745, 2.931, 3.539], [0.621, 10.113, 0.763]], "O": [[7.282, 1.029, 8.96], [8.382, 9.24, 7.786], [4.577, 8.449, 0.578], [6.979, 3.645, 4.989], [5.046, 1.416, 4.7], [0.987, 9.869, 2.809], [2.206, 8.045, 1.476], [10.099, 8.096, 1.154], [10.153, 3.935, 7.951], [4.949, 0.73, 7.579], [0.364, 8.84, 6.619], [9.94, 0.886, 9.451], [3.783, 5.626, 0.934], [8.617, 9.066, 4.662], [0.794, 8.896, 9.119], [6.431, 8.54, 6.062], [4.407, 3.226, 9.805], [1.174, 7.67, 4.076], [8.194, 2.184, 0.906], [1.815, 5.548, 2.975], [5.831, 2.142, 1.711], [2.571, 0.376, 0.153], [9.371, 6.248, 2.762], [7.433, 1.509, 3.671], [2.895, 7.544, 9.081], [7.574, 3.093, 7.405], [5.049, 3.745, 7.301], [2.205, 3.278, 0.797], [1.506, 4.727, 5.79], [0.517, 6.432, 8.01], [7.383, 8.789, 0.321], [2.558, 6.916, 6.279], [0.446, 1.778, 1.804], [1.841, 0.681, 5.018], [2.44, 4.757, 8.587], [6.792, 7.74, 3.532], [7.69, 6.398, 0.64], [9.856, 1.415, 6.957], [1.534, 2.994, 3.698], [5.058, 0.82, 10.08], [9.815, 1.373, 4.327], [4.061, 3.617, 2.646], [2.866, 2.561, 6.43], [2.871, 9.492, 7.324], [9.483, 3.856, 5.48], [1.106, 5.861, 0.475], [5.787, 8.733, 8.583], [3.796, 5.339, 4.677], [3.249, 0.785, 2.679], [8.649, 10.138, 1.982], [7.053, 6.087, 5.628], [7.842, 6.674, 8.075], [4.456, 9.122, 4.628], [5.78, 9.865, 2.397], [4.219, 7.07, 3.11], [6.726, 4.757, 2.771], [4.905, 6.194, 6.818], [7.084, 0.645, 6.149], [9.712, 4.077, 0.149], [5.621, 6.19, 9.261], [9.524, 6.339, 5.539], [9.078, 3.625, 2.779], [7.045, 3.866, 9.531]]}}, "run_times": ["melt and quench on the learned potential PET-MAD-S 1.6 (with VASP's single points, to correct its pressure), 4 runs (98 to 103 atoms): 2,919 to 6,478 s each on 4 vCPUs (AMD EPYC, Intel Xeon).", "r²SCAN+rVV10 relaxation in VASP, 6 runs (98 to 103 atoms): 214 to 1,431 s each on 16 vCPUs (AMD EPYC, Intel Xeon).", "r²SCAN response to a field in VASP, 4 runs (98 to 103 atoms): 679 to 1,940 s each on 16 vCPUs (AMD EPYC).", "r²SCAN+rVV10 force constants in VASP, 4 runs (98 to 103 atoms): 515 to 835 s each on 16 vCPUs (AMD EPYC, Intel Xeon).", "r²SCAN+rVV10 elastic constants in VASP, 6 runs (98 to 103 atoms): 656 to 1,142 s each on 16 vCPUs (AMD EPYC, Intel Xeon).", "HSE06 levels in VASP, 4 runs (98 to 103 atoms): 139 to 243 s each on 16 vCPUs (AMD EPYC, Intel Xeon).", "r²SCAN optical spectrum in VASP, 4 runs (98 to 103 atoms): 424 to 606 s each on 16 vCPUs (AMD EPYC, Intel Xeon).", "melt and quench on the learned potential PET-MAD-S 1.6, 2 runs (103 atoms): 4,311 to 4,903 s each on 4 vCPUs (Intel Xeon)."]}